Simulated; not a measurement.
{"step": "HCOOH* → HCO* + OH*", "covered_by": "CH2CHCH2*, 3 in the cell, or 3.0 a nm²", "face": "Rh(111)", "about": "Part of a network of reactions for the thermal atomic layer deposition of Rh on itself. The slab was cut from the crystal at rev-vdW-DF2's lattice (a = 3.811 Å), and is 6.6 Å thick, with its lowest 50% of atoms held. In rev-vdW-DF2's tests of this slab with Cl, CO and an adatom, a finer k-mesh than the energies' moved an energy of adsorption by up to 0.01 eV (0.6%), a wider cell (where the site was the same) by 0.04 eV (2.1%), and more held layers by 0.06 eV (3.0%), where the percentages are of those energies' mean size. The clean slab has no moment in rev-vdW-DF2, but r²SCAN+rVV10 has a magnetic state that is 3 meV an atom lower, which isn't used.", "method": "Plane-wave PAW DFT in our DFT code. rev-vdW-DF2 made the structures and vibrations, from starts that learned potentials proposed, and r²SCAN+rVV10, optB88-vdW and RPBE are single points on those structures. optB88-vdW is close kin to rev-vdW-DF2, so their agreement shows little. RPBE has no dispersion, so it binds large fragments too weakly, to the slab and to each other. A star marks what is adsorbed. Energies are electronic, with no zero-point energy unless they say so. PET-MAD ran with D3 dispersion. The slab is Rh64, with its lowest 32 atoms held, in a cell of 1.01 nm² by 22.5 Å, with a dipole correction. Its k-mesh is 2×2 shifted for structures and 3×3 shifted for energies, which are extrapolated from a Gaussian smearing of 0.2 eV. Each energy had a search for lower electronic states. rev-vdW-DF2's also tested for a magnet, and the other methods have spin only where it found one. In a bond or a structure the slab's atoms are marked (s) and the layer's (l), and z is from the slab's highest atom under the layer alone. Atoms count as bonded within 1.22 times the sum of their covalent radii plus 0.1 Å, and hollows of different stacking aren't told apart. Wavenumbers are with the slab held still, so by the reduced mass the stretch of a bond to one of its atoms is too low, by up to about half where that atom is much the lighter. The layer is held still too, so the stretch of a heavy atom's bond to one of its light atoms can be several times too low. The layer's copies are spectators, and whatever the equation names is added to them. Every structure has that same count, which stay whole on the slab but are arranged anew, and its energy is taken against the layer alone, as its own search arranged it, which needn't be the lowest way. What is added can squeeze the spectators into the rest of a small cell, which can cost more than on a wide face at this coverage. Only a metal atom that is added, bare or in a complex, may bond to spectators, and not if one of its ligands is their like. Any other bond to one counts as another species, and so as another step. Whether such a layer would form, or last at a process's temperature, isn't tested here. Each reactant and product is at its lowest found, in a cell of its own with the whole layer.", "the_layer_alone_in_rev-vdW-DF2": {"copies_by_their_bonds": {"C to 1 Rh (×3)": 3}}, "search": "The learned potential PET-MAD began 18 scans and 40 guesses with the bonds half made, tried tops in 64 further arrangements of the spectators, and refined the lowest. DFT tried 3 of its lowest paths, and a lower one may exist. Moves between sites, of the spectators too, are taken to be faster than the step.", "known_errors": ["Against 15 barriers of small molecules on Ru, Rh, Ir and NiAl, derived from measurements (three are those of functionals that match molecular beams, one of them RPBE), the mean absolute error was 0.41 eV (46% of the mean size) in rev-vdW-DF2, 0.50 (55%) in r²SCAN+rVV10, 0.35 (39%) in optB88-vdW and 0.16 (18%) in RPBE. On average rev-vdW-DF2 put the 7 from the gas 0.56 eV (77%) too low, the 5 splittings on the surface 0.29 eV (31%) too low and the 3 recombinations 0.28 eV (22%) too high. In rev-vdW-DF2, 29 differences between them of over 0.2 eV (0.87 on average) were 58% off, and 86% had the right sign. So rev-vdW-DF2 missed our pass mark (0.2 eV and 25%, with differences under 50% off and 85% right in sign). RPBE met it. Trends between faces are barely tested. No measured case had a halogen, a precursor or a large ligand, or was on Mo or a silicide.", "That check is of clean faces. Among spectators only two values were checked, water's binding among O on Ru and CO's barrier to burning among O on Rh (with 0.44 of a layer, against the measured 0.5), and the mean absolute error was 0.18 eV (20% of the mean size) in rev-vdW-DF2, 0.33 (37%) in r²SCAN+rVV10, 0.18 (21%) in optB88-vdW and 0.27 (30%) in RPBE. These are too few for a pass.", "A lower arrangement may exist. A fragment that is no step's reactant has seldom had such a start.", "Of 161 random states and tops on covered faces, a search twice as long from another seed found one lower by over 0.1 eV for 29 (18%), by 1.12 eV at most, and only a higher one for 25. It found one for 1 of the 2 that had none.", "In 14 random cases with no spin in the narrower cells, VASP's r²SCAN+rVV10 gave the saddles' heights over their two ends within 0.008 eV of this program's on average (1.0% of their mean size), and 0.04 eV at worst."], "outcome": "The top is a saddle that was converged on DFT's forces, with a negative curvature along its mode. DFT relaxations from its two sides gave the structures before and after it. Those could stop at 0.05 eV/Å, so either may be a shelf and no true minimum.", "top_above_the_reactants_eV": {"covered": {"rev-vdW-DF2": 0.33, "r²SCAN+rVV10": 0.24, "optB88-vdW": 0.32, "RPBE": 0.69, "range": "0.45 eV, 114% of their mean size (0.09 eV without RPBE)"}, "clean": {"rev-vdW-DF2": 0.52, "r²SCAN+rVV10": 0.45, "optB88-vdW": 0.5, "RPBE": 0.79}}, "top_above_the_free_molecule_eV": {"covered": {"rev-vdW-DF2": -0.29, "r²SCAN+rVV10": -0.59, "optB88-vdW": -0.35, "RPBE": 1.05, "range": "1.64 eV, 288% of their mean size (0.30 eV without RPBE)", "signs": "differ, but only by RPBE's"}, "clean": {"rev-vdW-DF2": -0.22, "r²SCAN+rVV10": -0.48, "optB88-vdW": -0.27, "RPBE": 0.71}}, "top_above_the_products_eV": {"covered": {"rev-vdW-DF2": 0.48, "r²SCAN+rVV10": 0.56, "optB88-vdW": 0.42, "RPBE": 0.29, "range": "0.27 eV, 62% of their mean size (0.14 eV without RPBE)"}}, "reaction_energy_eV": {"covered": {"rev-vdW-DF2": -0.16, "r²SCAN+rVV10": -0.33, "optB88-vdW": -0.1, "RPBE": 0.4, "range": "0.73 eV, 295% of their mean size (0.23 eV without RPBE)", "signs": "differ, but only by RPBE's"}}, "rise_of_the_top_from_the_clean_face_eV": {"rev-vdW-DF2": -0.07, "r²SCAN+rVV10": -0.11, "optB88-vdW": -0.08, "RPBE": 0.35, "range": "0.46 eV, 302% of their mean size (0.04 eV without RPBE)", "signs": "differ, but only by RPBE's"}, "rates": {"about": "By transition-state theory, at kT/h over the highest in free energy of the top and the two sides, with no tunnelling, diffusion or count of equivalent paths. Where two fragments meet, a constant is per site, and is to be multiplied by both coverages. The adsorbate's atoms vibrate harmonically on a rigid slab, with imaginary modes and those under 50 cm⁻¹ raised to that, which understates the entropy of what is loosely bound. They leave out the layer's own vibrations and the entropy of its arrangements.", "°C": [200, 300, 400], "forward": {"rev-vdW-DF2_zero_point_change_to_the_top_eV": -0.04, "rev-vdW-DF2_prefactor_over_the_top_at_300_°C_per_s": "7.1e+11", "log10_rate_constant_per_s": {"rev-vdW-DF2": [8.8, 9.3, 9.8], "r²SCAN+rVV10": [9.7, 10.2, 10.4], "optB88-vdW": [8.9, 9.4, 9.8], "RPBE": [4.9, 6.1, 7.0], "range": [4.8, 4.1, 3.4], "range_without_RPBE": [0.9, 0.9, 0.6]}}, "backward": {"rev-vdW-DF2_zero_point_change_to_the_top_eV": 0.02, "rev-vdW-DF2_prefactor_over_the_top_at_300_°C_per_s": "4.9e+12", "log10_rate_constant_per_s": {"rev-vdW-DF2": [7.3, 8.3, 8.9], "r²SCAN+rVV10": [6.5, 7.6, 8.3], "optB88-vdW": [8.0, 8.8, 9.4], "RPBE": [9.4, 10.0, 10.4], "range": [2.9, 2.4, 2.1], "range_without_RPBE": [1.5, 1.2, 1.1]}}, "from_the_gas": {"about": "Of an ideal gas that is trapped at every collision, and then either leaves or takes this step, on 15 sites a nm². It assumes a free way to where the path begins, which may be a ready hole in the layer, so the real chance may be orders of magnitude lower.", "collisions_per_site_and_s_at_10_Pa": [12000.0, 11000.0, 10000.0], "log10_chance_per_collision_if_the_way_in_is_free": {"rev-vdW-DF2": [-1.4, -1.9, -2.2], "r²SCAN+rVV10": [0.0, -0.1, -0.3], "optB88-vdW": [-0.8, -1.3, -1.7], "RPBE": [-15.7, -13.7, -12.3], "range": [15.7, 13.6, 12.0], "range_without_RPBE": [1.4, 1.8, 1.9]}}}, "in_rev-vdW-DF2": {"apart": {"HCOOH*": "O to 1 Rh", "HCO*": "C to 2 Rh; O to 1 Rh", "OH*": "O to 2 Rh"}, "along_the_path": {"before": {"eV_against_the_top_on_the_structures_mesh": -0.2, "parting_C2–O4_Å": 1.49, "bonded": "O to 1 Rh (×2); C to 1 Rh"}, "top": {"eV_against_the_top_on_the_structures_mesh": 0.0, "parting_C2–O4_Å": 2.01, "bonded": "O to 1 Rh (×2); C to 1 Rh"}, "after": {"eV_against_the_top_on_the_structures_mesh": -0.16, "parting_C2–O4_Å": 3.12, "bonded": "O to 1 Rh (×2); C to 1 Rh"}}, "at_the_top": {"bonds_to_the_slab_Å": {"O1–Rh(s)": [2.13], "C2–Rh(s)": [1.99], "O4–Rh(s)": [2.08]}, "own_bonds_Å": {"O1–C2": 1.27, "C2–H3": 1.11, "O4–H5": 0.98}, "bader_charge_e": -0.66, "bader_charges_e": {"O1": -1.07, "C2": 0.78, "H3": 0.06, "O4": -0.94, "H5": 0.5}, "work_function_eV": {"the_layer_alone": 4.13, "with_it": 4.29}, "wavenumbers_cm-1": "223i 126 171 214 343 377 386 535 620 712 874 1156 1338 2870 3574", "to_the_nearest_spectators_Å": ["O1–H(l) 2.36", "O1–H(l) 2.40", "O4–H(l) 2.51"], "structure_Å": "O1 0.00 0.00 1.87; C2 0.33 -1.22 1.76; H3 0.70 -1.75 2.66; O4 -1.50 -2.05 1.90; H5 -1.30 -3.00 2.05; Rh(s) -0.45 0.47 -0.16; Rh(s) 0.86 -1.87 -0.05; Rh(s) -1.81 -1.92 -0.15; H(l) 0.54 2.23 2.42; H(l) -1.50 1.77 2.47; H(l) -3.50 -0.57 2.17"}}, "notes": ["In RPBE the reactant lies above the free molecule at this structure, so barriers and rates from that state mean little there."], "doubts": ["The barrier to getting through the layer from the gas has no estimate here, and may be what limits this step.", "Some of these results are doubtful; see the notes after them."], "notes_on_the_results": {"doubts": ["In rev-vdW-DF2 1 of 5 starts of HCOOH* on the clean face didn't stay as they were. The lowest of those became COOH* + H*, 0.43 eV below the given state, which may be short-lived."]}, "run_times": ["a search for a fragment's layers with the learned potential PET-MAD (136 atoms): 3,012 s on 16 vCPUs (AMD EPYC).", "anneals by molecular dynamics, and relaxations with a learned potential, and not DFT (88 atoms): 107 s on one shared H100.", "relaxations with a learned potential, and not DFT (88 atoms): 1 s on one shared H100.", "rev-vdW-DF2 relaxation of a slab in our DFT code, 5 runs (88 atoms): 80 to 105 s each on 16 vCPUs (AMD EPYC, Intel Xeon).", "rev-vdW-DF2 single point on a slab in our DFT code, with a search for lower electronic states, 4 runs (88 to 93 atoms): 24 to 575 s each on 16 vCPUs (AMD EPYC, Intel Xeon).", "a search for a fragment's poses with the learned potential PET-MAD (69 atoms): 564 s on 16 vCPUs (AMD EPYC).", "a search for a step's saddles with the learned potential PET-MAD, 2 runs (69 to 93 atoms): 431 to 1,444 s each on 16 vCPUs (AMD EPYC).", "a search for a fragment's poses among spectators with the learned potential PET-MAD (93 atoms): 497 s on 16 vCPUs (AMD EPYC).", "rev-vdW-DF2 search for a saddle and its ends in our DFT code, with the learned potential PET-MAD choosing the steps (93 atoms): 1,444 s on 16 vCPUs (Intel Xeon).", "r²SCAN+rVV10 single point on a slab in our DFT code, with a search for lower electronic states, 2 runs (88 to 93 atoms): 127 to 494 s each on 16 vCPUs (AMD EPYC, Intel Xeon).", "optB88-vdW single point on a slab in our DFT code, with a search for lower electronic states, 2 runs (88 to 93 atoms): 65 to 74 s each on 16 vCPUs (AMD EPYC, Intel Xeon).", "RPBE single point on a slab in our DFT code, with a search for lower electronic states, 2 runs (88 to 93 atoms): 41 to 77 s each on 16 vCPUs (AMD EPYC, Intel Xeon).", "rev-vdW-DF2 force constants of an adsorbate by finite differences in our DFT code (93 atoms): 849 s on 16 vCPUs (Intel Xeon)."]}